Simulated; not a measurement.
{"formula": "Na3TmBr6", "space_group": "C2", "property": "relaxed structure and formation energy", "method": {"name": "r²SCAN+rVV10", "program": "our DFT code"}, "notes": ["A learned potential took the relaxation's first steps, and DFT finished it. No distortion of lower symmetry was looked for, except any that an order of spins or orbitals brings, so the crystal may be unstable against one.", "The hull is built from a list of measured and predicted phases of these elements, in the same method. Most of those were relaxed by a learned potential and then loosely by DFT, which in a few left the potential's cell as it was.", "A label such as Na1 counts that element's sites, in the structure's order.", "Tm is calculated as trivalent, with its 4f electrons held in the core, so their moment and levels are left out. Its PAW file is pslibrary's, regenerated with an added f projector that was set by agreement with VASP.", "Holding 4f in the core leaves false steps in formation energy from one lanthanide to the next. The energy above the hull mostly cancels these steps. A frozen 4f shell overstates the lanthanides' contraction. In our r²SCAN tests against measured cells, insulators' volumes were typically 2% too large with Pr or Nd and 1 to 2% too small with Dy to Tm, against 0.5% too large with Y, La or Lu. Tm's empty 4f level may really lie below the conduction band, and narrow the gap.", "The gap in r²SCAN+rVV10 is usually too narrow, unless a real 4f level lies inside it."], "structure": {"cell": {"a": 7.202, "b": 12.339, "c": 7.102, "beta": 110.35}, "sites": [["Na", "2a", 0, 0, 0], ["Na", "2a", 0, 0.3316, 0], ["Na", "2b", 0, 0.4925, 0.5], ["Tm", "2a", 0, 0.6681, 0], ["Br", "4c", 0.2364, 0.5095, 0.241], ["Br", "4c", 0.232, 0.6649, 0.7627], ["Br", "4c", 0.2411, 0.8255, 0.2391]], "relaxed_in": "r²SCAN+rVV10", "before_relaxation": {"source": "a guess, made by putting other elements into another crystal's structure, and relaxing or resizing it with learned potentials", "space_group": "C2", "cell": {"a": 7.339, "b": 12.496, "c": 7.294, "beta": 110.14}, "sites": [["Na", "2a", 0, 0, 0], ["Na", "2a", 0, 0.3316, 0], ["Na", "2b", 0, 0.4945, 0.5], ["Tm", "2a", 0, 0.6691, 0], ["Br", "4c", 0.2254, 0.5117, 0.2334], ["Br", "4c", 0.2299, 0.663, 0.7726], ["Br", "4c", 0.2369, 0.8255, 0.2283]]}}, "values": {"formation_energy_eV_per_atom": -1.927, "energy_above_hull_meV_per_atom": 4, "band_gap_eV": 5.08, "gap_is_direct": false, "least_direct_gap_eV": 5.11, "density_g_per_cm3": 4.03, "volume_Å3_per_atom": 29.59, "magnetic_order_without_4f_moments": "none", "dimensions_of_bonding": 3, "is_polar": true, "nearest_neighbours_Å": {"Tm–Br": 2.75, "Na–Br": 2.91}, "neighbours": {"Na1, Na2 and Na3": "6 Br at 2.91 to 2.97 Å [NaBr₆ octahedron, angles 83 to 94°]", "Tm": "6 Br (2 at 2.75 and 4 at 2.76 Å) [TmBr₆ octahedron]", "Br1, Br2 and Br3": "1 Tm at 2.75 to 2.76 Å and 3 Na at 2.91 to 2.97 Å"}, "lowest_mixture_of_other_formulas": [{"formula": "NaBr", "space_group": "Fm-3m", "share_of_atoms": 0.6, "formation_energy_eV_per_atom": -1.8, "structure_is_from": "the Materials Project"}, {"formula": "TmBr3", "space_group": "C2/m", "share_of_atoms": 0.4, "formation_energy_eV_per_atom": -2.126, "structure_is_by_analogy": true}], "energy_above_that_mixture_meV_per_atom": 4}, "notes_on_the_results": {"notes": ["Through their 6 Br, Na1 and Na2 each share edges with 5 Na and 3 Tm, and corners with 2 Na (Na–Br–Na 173°). Through its 6 Br, Na3 shares edges with 4 Na and 2 Tm, and corners with 4 Na (Na–Br–Na 173°) and 2 Tm. Through its 6 Br, Tm shares edges with 8 Na, and corners with 2 Na.", "The formation energy is relative to bcc Na, hcp Tm (taken without spin, though weak 5d moments would lower that metal by about 25 meV per atom in r²SCAN with 4f frozen) and solid Br₂.", "Only estimates put some other structures of this formula higher, so one may still be lower. They rest partly on a stored DFT result in VASP's r²SCAN+rVV10, shifted by a fit to the scale of our DFT code's r²SCAN+rVV10, and partly on structures that a learned potential relaxed, and DFT didn't. The nearest are in space groups R3, P2_1/c and Fm-3m, and are estimated to lie about 5, 5 and 175 meV per atom higher.", "The relaxed crystal is itself among the listed phases, one built by analogy with a form of Li₃ErBr₆.", "No moments survive from a start with parallel spins.", "The band gap is indirect, from Γ to the zone-boundary point k = (0, 1, 0). The least direct gap lies at the zone-boundary point k = (0, 1, 0). Here k is in the reciprocal axes of the conventional cell."], "on_the_method": {"known_error": "On compounds with a large volume per atom in our tests, it missed measured formation enthalpies by 0.06 eV per atom and volumes by 1.7% on average. Its competing phases and elements may have used any of our builds. Put on one zero, their energies agreed within 0.13 meV per atom in nine of ten, but about one magnetic run in fifty ended in another state."}}, "run_times": {"relaxation_and_ground_state": ["The learned potential PET-OMat, first guess at the structure, which DFT may not use (10 atoms): 6 s on 4 vCPUs (AMD EPYC).", "Our DFT code, r²SCAN+rVV10 single point (10 atoms, 36 k-points, spin-polarised): 27 s on 4 vCPUs (Intel Xeon).", "Our DFT code, r²SCAN+rVV10 single point (10 atoms, 135 k-points): 12 s on 16 vCPUs (Intel Xeon).", "Our DFT code, r²SCAN+rVV10 relaxation (10 atoms, 36 k-points, 5 steps): 9 s on 16 vCPUs (Intel Xeon).", "Our DFT code, r²SCAN+rVV10 single point with band energies (10 atoms, 36 k-points, bands at 84 k-points): 11 s on 16 vCPUs (Intel Xeon).", "Our DFT code, r²SCAN+rVV10 single point with band energies, 2 runs (10 atoms, 36 k-points): 27 s (bands at 32 k-points) and 32 s (bands at 15 k-points) on 4 vCPUs (Intel Xeon).", "Together these used 15 vCPU-minutes."]}}